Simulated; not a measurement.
{"formula": "CaP3", "space_group": "C2/m", "property": "relaxed structure and formation energy", "method": {"name": "r²SCAN", "program": "dft", "known_error": "On compounds other than oxides and halides in our tests, it missed measured formation enthalpies by 0.06 eV per atom and volumes by 1.6% on average. Its competing phases and elements may have used any of our builds. Put on one zero, their energies agreed within 0.13 meV per atom in nine of ten, but about one magnetic run in fifty ended in another state."}, "notes": ["A learned potential took the relaxation's first steps, and DFT finished it. No distortion of lower symmetry was looked for, except any that an order of spins or orbitals brings, so the crystal may be unstable against one.", "The hull is built from a list of measured and predicted phases of these elements, in the same method. Most of those were relaxed by a learned potential and then loosely by DFT, which in a few left the potential's cell as it was.", "A label such as P1 counts that element's sites, in the structure's order.", "The formation energy is relative to fcc Ca and black P (measured enthalpies usually start from red P or else from white P, which lies higher)."], "caution": "Some of these results are doubtful; see the notes after them.", "structure": {"cell": {"a": 8.655, "b": 7.243, "c": 5.62, "beta": 112.94}, "sites": [["Ca", "4i", 0.1629, 0, 0.3602], ["P", "4i", 0.4961, 0, 0.1977], ["P", "8j", 0.1413, 0.2452, 0.8107]], "relaxed_in": "r²SCAN", "before_relaxation": {"source": "a guess, made by putting other elements into another crystal's structure, and relaxing or resizing it with learned potentials", "space_group": "C2/m", "cell": {"a": 8.863, "b": 7.192, "c": 5.517, "beta": 112.95}, "sites": [["Ca", "4i", 0.1603, 0, 0.3509], ["P", "4i", 0.4937, 0, 0.1999], ["P", "8j", 0.141, 0.243, 0.8095]]}}, "values": {"formation_energy_eV_per_atom": -0.752, "energy_above_hull_meV_per_atom": 0, "cohesive_energy_eV_per_atom": 3.81, "band_gap_eV": 0.0, "states_at_fermi_level_per_eV_per_atom": 0.013, "unenhanced_sommerfeld_coefficient_mJ_per_K2_per_mol_of_atoms": 0.03, "density_g_per_cm3": 2.72, "volume_Å3_per_atom": 20.28, "magnetic_order": "none", "dimensions_of_bonding": 3, "is_polar": false, "nearest_neighbours_Å": {"P–P": 2.19, "Ca–P": 2.91}, "neighbours": {"Ca": "10 P at 2.91 to 3.50 Å [2 more P at 3.87 Å]", "P1": "3 P (2 at 2.19 and 1 at 2.25 Å) and 1 Ca at 3.03 Å", "P2": "2 P at 2.19 and 2.23 Å (104° apart) and 4 Ca at 2.91 to 3.50 Å"}, "shortest_distances_of_other_pairs_Å": {"Ca–Ca": 3.72}, "lowest_mixture_of_other_formulas": [{"formula": "CaP4", "space_group": "P2_1/c", "share_of_atoms": 0.729, "formation_energy_eV_per_atom": -0.597, "structure_is_by_analogy": true}, {"formula": "Ca5P8", "space_group": "C2/m", "share_of_atoms": 0.271, "formation_energy_eV_per_atom": -1.081, "structure_is_from": "the Materials Project"}], "energy_above_that_mixture_meV_per_atom": -23}, "notes_on_the_results": {"notes": ["The states at the Fermi level are averaged over about 0.1 eV. The mesh of k-points doesn't resolve so few, so they and the Sommerfeld coefficient are only rough.", "In a separate calculation of its elastic constants at 0 K, a strain lowered the structure's energy, so it came out mechanically unstable. These values are for it undistorted.", "Through its 10 P, Ca shares faces with 2 Ca, edges with 7 Ca, and corners with 4 Ca.", "Another structure of this formula, one from the Materials Project in space group P-1, lies 1 meV per atom below the crystal, which counts as a tie, and has nearly the same volume.", "The relaxed crystal is itself among the listed phases, one built by analogy with a form of EuP₃.", "No moments survive from a start with parallel spins.", "It has no gap, as the valence and conduction bands overlap, by at least 0.03 eV.", "Its bands, in r²SCAN, touch or overlap only slightly, and that functional can close a real gap."]}, "run_times": {"relaxation_and_ground_state": ["The learned potential PET-MAD, first guess at the structure, which DFT may not use (8 atoms): 10 s on 4 vCPUs (AMD EPYC).", "r²SCAN single point, 4 runs (8 atoms): from 6 s (75 k-points, light settings) to 10 s (245 k-points) on 4 vCPUs (AMD EPYC), summing to 32 s.", "r²SCAN relaxation (8 atoms, 120 k-points, 8 steps): 7 s on 16 vCPUs (AMD EPYC).", "r²SCAN single point with band energies, 2 runs (8 atoms, 147 k-points): 9 s (bands at 222 k-points) and 18 s (bands at 1,301 k-points) on 16 vCPUs (AMD EPYC).", "r²SCAN single point with band energies, 2 runs (8 atoms, 147 k-points, bands at 22 k-points): 9 to 12 s each on 4 vCPUs (AMD EPYC).", "Together these used 13 vCPU-minutes."]}}